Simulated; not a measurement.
{"formula": "Cu2HgSnTe2Se2", "space_group": "C2", "property": "point defect", "of": {"defect": "Sb on Sn's site"}, "method": {"name": "HSE06 supercell at one k-point, with the atoms held where r²SCAN+rVV10 left them after a search in PBEsol, and corrected for its size", "program": "VASP 6.6.1, with our DFT code for the band gap and the permittivities, and pydefect 0.10.1 for the correction", "known_error": "Twenty donors' levels were 0.13 eV from measured ones on average, but the eight deeper than 0.1 eV were 0.3 off and the worst 1.2; those tests had no host whose gap r²SCAN closes."}, "notes": ["Charges from +1 to −1 were calculated, in a supercell of 48 atoms whose images lie 11.2 Å apart. There, at one mean-value k-point, away from Γ, VASP relaxed eleven defect structures with PBEsol, and then, with r²SCAN+rVV10, the best at each charge that the defect held. A relaxation stops, often at its first step in the second functional, once it is predicted to gain under 4 meV more in the first or 8 meV in the second, and that gain is counted. One that runs out of steps may have up to 50 meV left. The size correction (after Kumagai and Oba) uses a static permittivity of 17 to 20 by axis, from our DFT code's perturbation theory with r²SCAN. That functional gives this crystal next to no gap, so the permittivity is a rough one, from a coarse k-mesh that avoids the points of high symmetry.", "Only the nearest neighbours are listed, so longer bonds may be left out.", "The remaining notes are on the crystal's structure and ground state.", "r²SCAN+rVV10 puts Cu's and Ag's filled d levels too high, so such a compound's gap is typically 0.6 to 1.1 eV too narrow, and can close."], "caution": "Some of these results are doubtful; see the notes after them.", "values": {"host_band_gap_eV": 0.37, "stable_charges": [1, 0], "further_charges_may_be_stable": true, "transition_levels": [{"charges": "+1/0", "above_valence_band_eV": null, "below_conduction_band_eV": null}]}, "structure": {"cell": {"a": 13.254, "b": 6.028, "c": 6.018, "beta": 116.4}, "sites": [["Cu", "4c", 0.2499, 0, 0.2766], ["Hg", "2a", 0, 0.4976, 0], ["Sn", "2b", 0, 0.0284, 0.5], ["Te", "4c", 0.1451, 0.7609, 0.8873], ["Se", "4c", 0.14, 0.2514, 0.3918]], "relaxed_in": "r²SCAN+rVV10", "starting_structure": "a calculated one from the Open Quantum Materials Database"}, "ground_state": {"method": "r²SCAN+rVV10", "program": "our DFT code", "energy_above_hull_meV_per_atom": 23, "magnetic_order": "none"}, "notes_on_the_results": {"notes": ["VASP then ran HSE06 on four of the defect's structures and on the perfect cell, with the atoms held. Those are the states that were stable in r²SCAN or might become so, and the hybrid hasn't tested any other charge. The valence-band top is the perfect cell's highest level, moved by r²SCAN's step from its k-point to the true top, and the gap of 0.4 eV is HSE06's by our DFT code. Spin–orbit coupling is left out, and may narrow that gap by up to a few tenths of an eV.", "As the Fermi level rises through the gap, the defect's charge goes from +1 to 0. (+1/0) isn't settled: at a charge of 0, not every starting structure settled in the search for a distortion that traps its electron. It isn't known whether the defect can turn negative.", "Counting from the valence-band top, the study from r²SCAN+rVV10's energies, in the same gap, has (+1/0) not settled.", "At a charge of +1, it has 2 Se at 2.63 Å and 2 Te at 2.82 Å, where Sn had 2 Se at 2.60 Å and 2 Te at 2.78 Å.", "These further numbers aren't settled. By HSE06's own states, at +1, 0 and −1, (+1/0) lies 0.01 eV inside the conduction band.", "In r²SCAN+rVV10 the crystal's bands meet or nearly do, so its step to the valence-band top is rough."]}, "run_times": {"this_property": ["Our DFT code, r²SCAN single point, 2 runs (8 atoms): 18 s (50 k-points) and 82 s (432 k-points) on 4 vCPUs (Intel Xeon Platinum 8488C).", "Our DFT code, r²SCAN single point with band energies, 3 runs (8 atoms): from 15 s (5×5×5 k-mesh, bands at 4 k-points) to 2.2 min (200 k-points, bands at 296 k-points) on 4 vCPUs (Intel Xeon), summing to 2.8 min.", "Our DFT code, r²SCAN single point with band energies (8 atoms, 200 k-points, bands at 10 k-points): 6 s on 16 vCPUs (AMD EPYC).", "Our DFT code, HSE06 single point with band energies, 3 runs (8 atoms, 75 k-points): from 2.5 min (bands at 2 k-points) to 3.4 min (bands at 5 k-points) on 16 vCPUs (AMD EPYC), summing to 8.8 min.", "Our DFT code, HSE06 single point (8 atoms, 75 k-points): 73 s on 16 vCPUs (AMD EPYC).", "Our DFT code, r²SCAN DFPT permittivity and Born charges with their ground state (8 atoms, 42 k-points): 3.0 min on 16 vCPUs (AMD EPYC).", "Our DFT code, r²SCAN DFPT Γ-point phonons with their ground state (8 atoms, 42 k-points): 78 min on 4 vCPUs (Intel Xeon 6975P-C).", "pydefect, finite-size charge corrections, 12 runs: 1 to 3 s each on 4 vCPUs (AMD EPYC), summing to 24 s.", "Its runs, timed or not, include those on the perfect crystal, and the semilocal search for the defect's structures."]}}